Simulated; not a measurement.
{"step": "Ru(C2H5)Cp(CO)2* → Ru(cyclo[CCHCHCHCH])(C2H5)(CO)2* + H*", "covered_by": "O*, 16 in the cell, or 10.1 a nm²", "abbreviations": {"Cp": "cyclopentadienyl, C5H5"}, "face": "Ru(0001)", "about": "Part of a network of reactions for the thermal atomic layer deposition of Ru on itself. The slab was cut from the crystal at rev-vdW-DF2's lattice (a = 2.711, c = 4.276 Å), and is 6.4 Å thick, with its lowest 50% of atoms held. In rev-vdW-DF2's tests of this slab with Cl, CO and an adatom, a finer k-mesh than the energies' moved an energy of adsorption by up to 0.01 eV (0.5%), a wider cell (where the site was the same) by 0.01 eV (0.6%), and more held layers by 0.07 eV (3.3%), where the percentages are of those energies' mean size.", "method": "Plane-wave PAW DFT in our DFT code. rev-vdW-DF2 made the structures and vibrations, from starts that learned potentials proposed, and r²SCAN+rVV10, optB88-vdW and RPBE are single points on those structures. optB88-vdW is close kin to rev-vdW-DF2, so their agreement shows little. RPBE has no dispersion, so it binds large fragments too weakly, to the slab and to each other. A star marks what is adsorbed. Energies are electronic, with no zero-point energy unless they say so. PET-MAD ran with D3 dispersion. The slab is Ru100, with its lowest 50 atoms held, in a cell of 1.59 nm² by 27.5 Å, with a dipole correction. Its k-mesh is 2×2 shifted for structures and 3×3 shifted for energies, which are extrapolated from a Gaussian smearing of 0.2 eV. Each energy had a search for lower electronic states. rev-vdW-DF2's also tested for a magnet, and the other methods have spin only where it found one. In a bond or a structure the slab's atoms are marked (s) and the layer's (l), and z is from the slab's highest atom under the layer alone. Atoms count as bonded within 1.22 times the sum of their covalent radii plus 0.1 Å, and hollows of different stacking aren't told apart. Wavenumbers are with the slab held still, so by the reduced mass the stretch of a bond to one of its atoms is too low, by up to about half where that atom is much the lighter. The layer is held still too, so the stretch of a heavy atom's bond to one of its light atoms can be several times too low. The layer's copies are spectators, and whatever the equation names is added to them. Every structure has that same count, which stay whole on the slab but are arranged anew, and its energy is taken against the layer alone, as its own search arranged it, which needn't be the lowest way. What is added can squeeze the spectators into the rest of a small cell, which can cost more than on a wide face at this coverage. Only a metal atom that is added, bare or in a complex, may bond to spectators, and not if one of its ligands is their like. Any other bond to one counts as another species, and so as another step. Whether such a layer would form, or last at a process's temperature, isn't tested here. Each reactant and product is at its lowest found, in a cell of its own with the whole layer. But Ru(C2H5)Cp(CO)2* was sought by landing the free molecule, so a lower form may lie behind a barrier. A path may pass through such a form, and the values still count from the given one.", "the_layer_alone_in_rev-vdW-DF2": {"copies_by_their_bonds": {"O to 3 Ru": 16}}, "search": "The learned potential PET-MAD began 18 scans and 40 guesses with the bonds half made, tried tops in 64 further arrangements of the spectators, and refined the lowest. DFT tried 3 of its lowest paths, and a lower one may exist. Moves between sites, of the spectators too, are taken to be faster than the step.", "known_errors": ["Against 15 barriers of small molecules on Ru, Rh, Ir and NiAl, derived from measurements (three are those of functionals that match molecular beams, one of them RPBE), the mean absolute error was 0.41 eV (46% of the mean size) in rev-vdW-DF2, 0.50 (55%) in r²SCAN+rVV10, 0.35 (39%) in optB88-vdW and 0.16 (18%) in RPBE. On average rev-vdW-DF2 put the 7 from the gas 0.56 eV (77%) too low, the 5 splittings on the surface 0.29 eV (31%) too low and the 3 recombinations 0.28 eV (22%) too high. In rev-vdW-DF2, 29 differences between them of over 0.2 eV (0.87 on average) were 58% off, and 86% had the right sign. So rev-vdW-DF2 missed our pass mark (0.2 eV and 25%, with differences under 50% off and 85% right in sign). RPBE met it. Trends between faces are barely tested. No measured case had a halogen, a precursor or a large ligand, or was on Mo or a silicide.", "In all 26 whole reactions that were checked against tabulated enthalpies (of metal halides, carbonyls and RuO₄), all four methods put the way from the gaseous precursor to the film too far uphill, by a mean 1.6 to 1.9 eV a molecule (47% to 57% of the mean size). Their spread doesn't show this error, and how it's shared among the steps is unknown.", "That check is of clean faces. Among spectators only two values were checked, water's binding among O on Ru and CO's barrier to burning among O on Rh (with 0.44 of a layer, against the measured 0.5), and the mean absolute error was 0.18 eV (20% of the mean size) in rev-vdW-DF2, 0.33 (37%) in r²SCAN+rVV10, 0.18 (21%) in optB88-vdW and 0.27 (30%) in RPBE. These are too few for a pass.", "A lower arrangement may exist. A fragment that is no step's reactant has seldom had such a start.", "Of 161 random states and tops on covered faces, a search twice as long from another seed found one lower by over 0.1 eV for 29 (18%), by 1.12 eV at most, and only a higher one for 25. It found one for 1 of the 2 that had none.", "In 14 random cases with no spin in the narrower cells, VASP's r²SCAN+rVV10 gave the saddles' heights over their two ends within 0.008 eV of this program's on average (1.0% of their mean size), and 0.04 eV at worst."], "outcome": "The top is a saddle that was converged on DFT's forces, with a negative curvature along its mode. DFT relaxations from its two sides gave the structures before and after it. Those could stop at 0.05 eV/Å, so either may be a shelf and no true minimum.", "top_above_the_reactants_eV": {"covered": {"rev-vdW-DF2": 1.24, "r²SCAN+rVV10": 1.51, "optB88-vdW": 1.14, "RPBE": 0.24, "range": "1.27 eV, 123% of their mean size (0.37 eV without RPBE)"}, "clean": {"rev-vdW-DF2": 0.19, "r²SCAN+rVV10": 0.15, "optB88-vdW": 0.3, "RPBE": 0.49}}, "top_above_the_free_molecule_eV": {"covered": {"rev-vdW-DF2": 0.01, "r²SCAN+rVV10": -0.28, "optB88-vdW": -0.09, "RPBE": 1.82, "range": "2.10 eV, 382% of their mean size (0.29 eV without RPBE)", "signs": "differ, but only by RPBE's"}, "clean": {"rev-vdW-DF2": -2.62, "r²SCAN+rVV10": -3.17, "optB88-vdW": -2.34, "RPBE": 0.15}}, "rise_of_the_top_from_the_clean_face_eV": {"rev-vdW-DF2": 2.63, "r²SCAN+rVV10": 2.89, "optB88-vdW": 2.26, "RPBE": 1.67, "range": "1.22 eV, 52% of their mean size (0.63 eV without RPBE)", "signs": "agree"}, "rates": {"about": "By transition-state theory, at kT/h over the highest in free energy of the top and the two sides, with no tunnelling, diffusion or count of equivalent paths. Where two fragments meet, a constant is per site, and is to be multiplied by both coverages. The adsorbate's atoms vibrate harmonically on a rigid slab, with imaginary modes and those under 50 cm⁻¹ raised to that, which understates the entropy of what is loosely bound. They leave out the layer's own vibrations and the entropy of its arrangements. The products apart have no energy here, so no rise to them is counted.", "°C": [200, 300, 400], "forward": {"rev-vdW-DF2_zero_point_change_to_the_top_eV": -0.18, "rev-vdW-DF2_prefactor_over_the_top_at_300_°C_per_s": "5.0e+14", "log10_rate_constant_per_s": {"rev-vdW-DF2": [3.3, 5.4, 6.9], "r²SCAN+rVV10": [0.5, 3.0, 4.9], "optB88-vdW": [4.3, 6.3, 7.6], "RPBE": [13.0, 13.1, 13.1], "range": [12.5, 10.1, 8.2], "range_without_RPBE": [3.8, 3.3, 2.7]}}, "from_the_gas": {"about": "Of an ideal gas that is trapped at every collision, and then either leaves or takes this step, on 15 sites a nm². It assumes a free way to where the path begins, which may be a ready hole in the layer, so the real chance may be orders of magnitude lower.", "collisions_per_site_and_s_at_10_Pa": [5100.0, 4600.0, 4300.0], "log10_chance_per_collision_if_the_way_in_is_free": {"rev-vdW-DF2": [-4.4, -4.4, -4.4], "r²SCAN+rVV10": [-1.3, -1.9, -2.2], "optB88-vdW": [-3.3, -3.6, -3.7], "RPBE": [-24.6, -21.4, -19.2], "range": [23.3, 19.5, 17.0], "range_without_RPBE": [3.1, 2.5, 2.2]}}}, "in_rev-vdW-DF2": {"apart": {"Ru(C2H5)Cp(CO)2*": "Ru to 3 Ru; C to 3 Ru; O to 1 Ru; C to 1 Ru", "H*": "H to 3 Ru"}, "along_the_path": {"before": {"eV_against_the_top_on_the_structures_mesh": -0.58, "parting_C17–H18_Å": 1.1, "bonded": "C to 1 Ru"}, "top": {"eV_against_the_top_on_the_structures_mesh": 0.0, "parting_C17–H18_Å": 1.69, "bonded": "C to 1 Ru; H to 1 Ru"}, "after": {"eV_against_the_top_on_the_structures_mesh": -0.15, "parting_C17–H18_Å": 2.29, "bonded": "C to 1 Ru; H to 3 Ru"}}, "at_the_top": {"bonds_to_the_slab_Å": {"C17–Ru(s)": [2.12], "H18–Ru(s)": [1.77]}, "own_bonds_Å": {"Ru1–C2": 2.17, "C2–C5": 1.52, "Ru1–C9": 2.27, "Ru1–C11": 2.27, "C9–C11": 1.42, "Ru1–C13": 2.29, "C11–C13": 1.43, "Ru1–C15": 2.29, "C13–C15": 1.41, "Ru1–C17": 2.35, "C9–C17": 1.45, "C15–C17": 1.46, "Ru1–C19": 1.88, "C19–O20": 1.16, "Ru1–C21": 1.88, "C21–O22": 1.15}, "bader_charge_e": 0.06, "bader_charges_e": {"Ru1": 0.8, "C2": -0.1, "C5": 0.04, "C9": -0.09, "C11": -0.1, "C13": -0.08, "C15": -0.1, "C17": -0.26, "C19": 0.93, "O20": -1.1, "C21": 0.95, "O22": -1.09}, "work_function_eV": {"the_layer_alone": 6.42, "with_it": 5.49}, "wavenumbers_cm-1": "838i 26 30 38 64 66 87 92 101 107 128 138 212 215 238 257 311 324 382 437 467 474 496 514 541 564 580 582 587 693 791 804 819 824 878 894 926 945 1000 1012 1044 1051 1109 1158 1160 1208 1222 1271 1333 1363 1389 1394 1428 1437 1444 1964 2001 2916 2961 2984 3001 3024 3141 3148 3156 3161", "to_the_nearest_spectators_Å": ["H16–O(l) 2.35", "H10–O(l) 2.37", "H10–O(l) 2.51"], "structure_Å": "Ru1 0.00 0.00 3.85; C2 -0.13 0.48 5.96; H3 0.30 -0.39 6.46; H4 -1.20 0.53 6.24; C5 0.57 1.77 6.37; H6 0.10 2.66 5.92; H7 1.63 1.78 6.10; H8 0.52 1.90 7.47; C9 1.02 -1.79 2.91; H10 0.45 -2.66 2.61; C11 1.57 -1.60 4.20; H12 1.52 -2.31 5.03; C13 2.24 -0.33 4.21; H14 2.77 0.11 5.05; C15 2.08 0.26 2.94; H16 2.48 1.23 2.66; C17 1.38 -0.67 2.06; H18 0.07 0.00 1.22; C19 -0.78 1.68 3.55; O20 -1.28 2.71 3.38; C21 -1.70 -0.78 4.01; O22 -2.73 -1.29 4.12; Ru(s) 1.18 -0.56 -0.05; O(l) 1.16 2.47 1.17; O(l) -0.20 -4.43 1.17; O(l) -1.53 -2.10 1.18"}}, "notes": ["The two faces' tops are bound in unlike ways, so their difference includes a change of path.", "In RPBE the reactant lies above the free molecule at this structure, so barriers and rates from that state mean little there."], "doubts": ["The barrier to getting through the layer from the gas has no estimate here, and may be what limits this step."], "run_times": ["a search for a fragment's layers with the learned potential PET-MAD (137 atoms): 3,325 s on 16 vCPUs (AMD EPYC).", "anneals by molecular dynamics, and relaxations with a learned potential, and not DFT (116 atoms): 103 s on one shared H100.", "relaxations with a learned potential, and not DFT (116 atoms): 1 s on one shared H100.", "rev-vdW-DF2 relaxation of a slab in our DFT code, 4 runs (116 atoms): 72 to 121 s each on 16 vCPUs (AMD EPYC).", "rev-vdW-DF2 single point on a slab in our DFT code, with a search for lower electronic states, 3 runs (116 atoms): 77 to 1,006 s each on 16 vCPUs (AMD EPYC).", "a search for a fragment's poses with the learned potential PET-MAD (122 atoms): 853 s on 16 vCPUs (AMD EPYC).", "a search for a step's saddles with the learned potential PET-MAD, 2 runs (122 to 138 atoms): 487 to 1,668 s each on 16 vCPUs (AMD EPYC).", "a search for a fragment's poses among spectators with the learned potential PET-MAD (138 atoms): 1,635 s on 16 vCPUs (Intel Xeon).", "rev-vdW-DF2 search for a saddle and its ends in our DFT code, with the learned potential PET-MAD choosing the steps (138 atoms): 2,282 s on 16 vCPUs (AMD EPYC).", "r²SCAN+rVV10 single point on a slab in our DFT code, with a search for lower electronic states, 2 runs (116 to 138 atoms): 572 to 661 s each on 16 vCPUs (AMD EPYC).", "optB88-vdW single point on a slab in our DFT code, with a search for lower electronic states, 2 runs (116 to 138 atoms): 109 to 169 s each on 16 vCPUs (AMD EPYC).", "RPBE single point on a slab in our DFT code, with a search for lower electronic states, 2 runs (116 to 138 atoms): 77 to 156 s each on 16 vCPUs (AMD EPYC).", "a run of our DFT code that needed more memory (138 atoms): 2,313 s on 16 vCPUs (Intel Xeon).", "rev-vdW-DF2 single point on a slab in our DFT code, with a search for lower electronic states (138 atoms): 2,455 s on 32 vCPUs (Intel Xeon).", "rev-vdW-DF2 force constants of an adsorbate by finite differences in our DFT code, 4 runs (138 atoms): 1,302 to 3,887 s each on 16 vCPUs (AMD EPYC, Intel Xeon)."]}